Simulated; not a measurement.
{"formula": "Nb2Pd8In", "space_group": "C2/m", "property": "relaxed structure and formation energy", "method": {"name": "r²SCAN", "program": "dft", "known_error": "On alloys and other crystals with few anions or none in our tests, it missed measured formation enthalpies by 0.05 eV per atom and volumes by 1.5% on average. Its competing phases and elements may have used any of our builds. Put on one zero, their energies agreed within 0.13 meV per atom in nine of ten, but about one magnetic run in fifty ended in another state."}, "notes": ["A learned potential took the relaxation's first steps, and DFT finished it. No distortion of lower symmetry was looked for, except any that an order of spins or orbitals brings, so the crystal may be unstable against one.", "The hull is built from a list of measured and predicted phases of these elements, in the same method. Most of those were relaxed by a learned potential and then loosely by DFT, which in a few left the potential's cell as it was.", "In our tests the cohesive energies of 22 transition metals missed by 0.4 eV per atom on average, and a compound carries its elements' errors in proportion.", "The states at the Fermi level are averaged over about 0.1 eV.", "A label such as Pd1 counts that element's sites, in the structure's order.", "The formation energy is relative to bcc Nb, fcc Pd (ferromagnetic in r²SCAN, unlike the real metal; the moments lower that metal by about 10 meV per Pd atom) and tetragonal In.", "Our list of phases has no other structure of this formula, so none was compared."], "structure": {"cell": {"a": 14.217, "b": 3.975, "c": 6.422, "beta": 106.32}, "sites": [["Nb", "4i", 0.2799, 0, 0.3407], ["Pd", "4i", 0.0976, 0, 0.4628], ["Pd", "4i", 0.1817, 0, 0.9135], ["Pd", "4i", 0.3525, 0, 0.7944], ["Pd", "4i", 0.4558, 0, 0.2716], ["In", "2a", 0, 0, 0]], "relaxed_in": "r²SCAN", "before_relaxation": {"source": "a calculated one from the Alexandria database", "space_group": "C2/m", "cell": {"a": 14.381, "b": 4.012, "c": 6.45, "beta": 106.05}, "sites": [["Nb", "4i", 0.2791, 0, 0.342], ["Pd", "4i", 0.0978, 0, 0.4619], ["Pd", "4i", 0.1818, 0, 0.9127], ["Pd", "4i", 0.3532, 0, 0.7966], ["Pd", "4i", 0.4558, 0, 0.2727], ["In", "2a", 0, 0, 0]]}}, "values": {"formation_energy_eV_per_atom": -0.397, "energy_above_hull_meV_per_atom": 88, "cohesive_energy_eV_per_atom": 4.77, "band_gap_eV": 0.0, "states_at_fermi_level_per_eV_per_atom": 0.56, "unenhanced_sommerfeld_coefficient_mJ_per_K2_per_mol_of_atoms": 1.33, "density_g_per_cm3": 10.98, "volume_Å3_per_atom": 15.83, "magnetic_order": "none", "dimensions_of_bonding": 3, "is_polar": false, "nearest_neighbours_Å": {"Nb–Pd": 2.66, "Pd–In": 2.79}, "neighbours": {"Nb": "10 Pd at 2.66 to 2.91 Å and 2 Nb at 3.14 Å [cuboctahedron]", "Pd1": "3 Nb (2 at 2.71 and 1 at 2.91 Å), 8 Pd at 2.80 to 2.95 Å and 1 In at 2.91 Å [cuboctahedron]", "Pd2": "3 Nb (1 at 2.71 and 2 at 2.72 Å), 8 Pd at 2.74 to 2.87 Å and 1 In at 2.79 Å [cuboctahedron]", "Pd3": "3 Nb (2 at 2.71 and 1 at 2.80 Å), 7 Pd at 2.74 to 3.00 Å and 2 In at 2.92 Å [cuboctahedron]", "Pd4": "1 Nb at 2.66 Å, 9 Pd at 2.81 to 3.00 Å and 2 In at 2.83 Å [cuboctahedron]", "In": "12 Pd at 2.79 to 2.92 Å [cuboctahedron]"}, "shortest_distances_of_other_pairs_Å": {"Nb–In": 3.97, "In–In": 3.97}, "lowest_mixture_of_other_formulas": [{"formula": "NbPd6In", "space_group": "P4/mmm", "share_of_atoms": 0.727, "formation_energy_eV_per_atom": -0.503, "structure_is_from": "OQMD"}, {"formula": "NbPd2", "space_group": "Immm", "share_of_atoms": 0.273, "formation_energy_eV_per_atom": -0.436, "structure_is_from": "the Materials Project"}], "energy_above_that_mixture_meV_per_atom": 88}, "notes_on_the_results": {"notes": ["No lower state came from starting with parallel or opposed spins."]}, "run_times": {"relaxation_and_ground_state": ["The learned potential PET-MAD, first guess at the structure, which DFT may not use (11 atoms): 10 s on 4 vCPUs (AMD EPYC).", "r²SCAN single point, 4 runs (11 atoms): from 20 s (200 k-points, light settings) to 33 s (72 k-points, spin-polarised) on 4 vCPUs (Intel Xeon), summing to 1.8 min.", "r²SCAN single point, 9 runs: from 6 s (11 atoms, 200 k-points, spin-polarised, light settings) to 41 s (22 atoms, 100 k-points, spin-polarised, light settings) on 16 vCPUs, summing to 3.4 min.", "r²SCAN relaxation (11 atoms, 225 k-points, 6 steps): 17 s on 16 vCPUs (Intel Xeon).", "r²SCAN single point with band energies (11 atoms, 240 k-points, bands at 366 k-points): 29 s on 16 vCPUs (Intel Xeon).", "Together these used 74 vCPU-minutes."]}}